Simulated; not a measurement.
{"formula": "CdCr2O4", "space_group": "Fd-3m", "property": "the optical frequencies, with the atoms that move in each", "method": {"name": "lattice dynamics at Γ, starting from the crystal as relaxed in PBE+U (U = 2.8 eV on Cr)", "program": "our DFT code", "run_in": "PBE+U", "as_run": ["Our DFT code calculated the vibrations at Γ by perturbation theory in PBE+U, for the relaxed crystal, in its magnetic order."], "in_general": "The harmonic frequencies at the zone centre of the primitive cell are calculated in the ground state's own method and magnetic order, for a metal or an insulator. They leave out the longitudinal shift, anharmonicity and the rest of the zone, so they can't show that a crystal is stable. Against 15 or more crystals' measurements, r²SCAN's and HSE06's highest frequency was typically 2 or 3% off, more if soft. Our DFT code gives the force constants, or VASP the forces on displaced atoms, from which our own scripts take them. The scripts impose the crystal's symmetry and the acoustic sum rule, and find the modes."}, "notes": ["Our DFT code calculated the vibrations at Γ by perturbation theory in PBE+U, for the relaxed crystal, in its magnetic order."], "structure": {"origin_choice": 2, "cell": {"a": 8.718}, "sites": [["Cd", "8a", 0.125, 0.125, 0.125], ["Cr", "16d", 0.5, 0.5, 0.5], ["O", "32e", 0.2687, 0.2687, 0.2687]], "relaxed_in": "PBE+U (U = 2.8 eV on Cr)", "starting_structure": "a measured one from the Crystallography Open Database"}, "values": {"lowest_optical_vibration_at_Γ_in_cm⁻¹": 125, "highest_vibration_at_Γ_without_the_longitudinal_shift_in_cm⁻¹": 646}, "notes_on_the_results": {"notes": ["Optical vibrations at Γ in cm⁻¹, each with the element that has the largest share of its kinetic energy: 125 (×3, 97% Cd), 147 (×3, 54% Cd), 195 (×3, 75% Cr), 301 (×2, 100% Cr), 355 (×3, 85% Cr), 381 (×3, 100% O), 402 (×3, 75% O), 419 (×2, 100% O), 440 (×3, 68% O), 441 (×2, 100% O), 450 (99% Cr), 459 (×3, 98% O), 555 (×3, 99% O), 562 (×3, 84% O), 624 (99% O), 646 (100% O). In a polar crystal these are the transverse frequencies.", "Each element's frequency in cm⁻¹, if one of its atoms moved in every primitive cell, all in step, with the other atoms held, as a root mean square over sites and directions: Cd 149, Cr 324 and O 463. The root mean square of all the frequencies at Γ, with the three acoustic ones as zero, is 395 cm⁻¹."]}, "run_times": {"this_calculation": ["Our DFT code, PBE+U DFPT Γ-point phonons with their ground state (14 atoms, 5×5×5 k-mesh, spin-polarised): 38 s on 16 vCPUs (AMD EPYC)."]}}